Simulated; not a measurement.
{"formula": "KMgUCl6", "space_group": "P-31c", "property": "band gap", "method": {"name": "HSE06, without phonons or spin–orbit coupling", "program": "dft", "known_error": "We have no test on such magnets, and in our tests on four magnetic dioxides of actinides HSE06 missed the measured gap by 0.3 eV on average."}, "notes": ["Spin–orbit coupling, which is left out, splits a partly filled f shell, and may change this gap markedly.", "The remaining notes are on the crystal's structure and ground state.", "The ground state's moments on uranium are the spins alone, without the orbital moments that spin–orbit coupling brings. The real moments on uranium, and their order, may be quite different, or they may vanish.", "r²SCAN+U can choose the wrong magnetic order, or give one to a crystal that really has none."], "caution": "The crystal's structure or ground state is in some doubt; see the notes after the results.", "values": {"band_gap_eV": 3.27, "gap_type": "direct", "valence_top_at": "Γ", "conduction_bottom_at": "Γ", "least_direct_gap_eV": 3.27, "band_gap_with_spin_orbit_eV": null, "sizes_of_the_largest_moments_within_atomic_spheres_μB": {"U": 2.72}}, "structure": {"cell": {"a": 6.92, "c": 13.334}, "sites": [["K", "2b", 0, 0, 0], ["Mg", "2c", "1/3", "2/3", 0.25], ["U", "2d", "2/3", "1/3", 0.25], ["Cl", "12i", 0.0279, 0.3806, 0.1396]], "relaxed_in": "r²SCAN+U (U = 1 eV on uranium)", "starting_structure": "a calculated one from the Alexandria database"}, "ground_state": {"method": "r²SCAN+U", "program": "dft", "energy_above_hull_meV_per_atom": 39, "band_gap_eV": 2.56, "band_gap_with_spin_orbit_eV": 2.27, "magnetic_order": "ferromagnetic", "kind_of_order_is_decided_in_this_method": false}, "notes_on_the_results": {"notes": ["Both edges belong to the majority spin.", "HSE06 with spin–orbit coupling isn't set up here for magnets. The change that the coupling makes in r²SCAN+U would leave a gap of 2.98 eV, but what it does to this partly filled shell there needn't hold in HSE06.", "The remaining notes are on the crystal's structure and ground state.", "The magnetic order is undecided, since the lowest states are too close to rank with confidence."]}, "run_times": {"this_property": ["HSE06 single point with band energies (18 atoms, 18 k-points, bands at 4 k-points, spin-polarised): 4.2 min on 16 vCPUs (Intel Xeon).", "HSE06 single point with band energies (18 atoms, 18 k-points, bands at 4 k-points, spin-polarised): 3.2 min on 32 vCPUs (Intel Xeon).", "PBEsol+U single point, 8 runs (18 atoms, 12 k-points, spin-polarised): 14 s to 5.6 min each on 4 vCPUs (Intel Xeon), summing to 26 min.", "PBEsol+U search for the lowest filling of the orbitals (18 atoms, 12 k-points, spin-polarised, light settings): 6.0 min on 4 vCPUs (Intel Xeon).", "Together these used 5.0 vCPU-hours."]}}